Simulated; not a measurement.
{"material": "amorphous Si₆₅H₃₅ at 1.802 g/cm³", "family": "covalent amorphous films", "design": {"base": "Si", "second": "H", "second_percent": 35, "third": null, "third_percent": 0, "fourth": null, "fourth_percent": 0, "packing": 84}, "nominal_atomic_percent": {"H": 35.0, "Si": 65.0}, "method": "One cell of this glass, which learned potentials quenched from the melt and DFT then relaxed. One cell's values scatter about the glass's. Springs hindered gas molecules from forming while it was hot, and where there is Si they also hinder any O from bonding to C or H. The density is an input. So fast a quench leaves far more dangling bonds than a real film has, and the composition may really crystallise or unmix. VASP then calculated the cells in r²SCAN+rVV10 at one k-point, without spin. A cell counts as relaxed if no force is over 0.15 eV/Å. A learned potential proposes how the ions follow a strain or a field, and directions in which it slides are pinned. That can leave one cell's modulus a fifth too high. The moduli are Voigt's averages, an upper bound. Neighbours are counted within 0.4 Å of the sum of their covalent radii but not across four-membered rings, and their means are over the atoms other than hydrogen. The mean bond length averages each kind of bond's median, and leaves out bonds to hydrogen. The formation energy is from the elements' crystals and molecules, whose runs had their own cutoff and k-meshes, with no correction. The electrons' responses are plain r²SCAN's. The spectrum is of independent electrons on a finer mesh, with the empty bands raised by HSE06's shift. The index is at 633 nm, from ε∞ in a finite field, with that spectrum's dispersion. A defect's absorption can pull a cell's index below √ε∞.", "check_against_measurements": {"summary": "Against measurements on deposited films, at their measured densities, this method's mean error, and its root-mean-square error in a change, were: Young's modulus 15% high and 31% (9 cases, and 4 with no value); index 31% high and 76% (10 cases, and 7 with no value); dielectric constant κ 4% low and 23% (13 cases, and 1 with no value). Over amorphous materials of all sorts, they were 1% high and 2% for 50 bond lengths, and 1% high and 13% for 53 coordination numbers. The index did no better than predicting no change. No formation energy or thermal conductivity was compared.", "properties": {"Young's modulus": {"bar": "missed, with an error in a change of 31%, against a bar of 22% and 143% for predicting no change", "least_change_taken_as_resolved": "37%"}, "dielectric constant κ": {"bar": "missed, with an error in a change of 23%, against a bar of 15% and 40% for predicting no change", "least_change_taken_as_resolved": "27%"}, "mean bond length": {"bar": "missed, with an error in a change of 2.7% among films, against a bar of 2% and 22% for predicting no change", "least_change_taken_as_resolved": "4%"}, "mean coordination number": {"bar": "missed, with an error in a change of 13% (15% among films), against a bar of 10% and 69% for predicting no change", "least_change_taken_as_resolved": "17%"}}, "failed": {"refractive index": "an error in a change of 76%, against a bar of 3.5% and 18% for predicting no change"}}, "atoms_in_the_cell": {"H": 46, "Si": 86}, "density_g_per_cm3": 1.802, "youngs_modulus_gpa": 61.419, "mean_coordination": 3.988, "mean_bond_length_angstrom": 2.365, "formation_energy_ev_per_atom": 0.181, "pressure_gpa": -1.208, "static_dielectric_constant": 10.869, "refractive_index": 3.262, "bulk_modulus_gpa": 36.777, "shear_modulus_gpa": 25.138, "electronic_dielectric_constant": 9.08, "hse06_gap_between_levels_at_gamma_ev": 0.673, "failures": [], "structure_from_the_learned_potential": {"cubic_cell_side_angstrom": 13.139, "positions_angstrom": {"H": [[1.17, 2.909, 0.22], [13.004, 3.416, 1.798], [6.141, 7.618, 9.128], [6.878, 3.738, 5.912], [7.534, 4.904, 13.042], [2.235, 7.784, 7.694], [4.263, 11.62, 11.642], [1.696, 4.402, 5.15], [8.079, 7.731, 7.514], [2.173, 6.277, 3.635], [7.662, 5.775, 6.846], [0.156, 2.798, 5.994], [9.002, 2.671, 8.04], [3.953, 2.906, 4.28], [4.475, 8.522, 7.787], [4.261, 11.564, 3.028], [2.877, 10.23, 6.554], [6.041, 0.561, 10.955], [7.112, 6.582, 11.029], [8.587, 4.558, 10.101], [5.239, 5.204, 7.964], [1.643, 0.047, 3.12], [3.076, 11.935, 0.541], [4.532, 6.735, 6.24], [3.709, 12.432, 9.332], [5.622, 4.943, 3.315], [7.299, 1.021, 8.974], [1.4, 5.042, 1.587], [3.822, 1.236, 11.633], [5.981, 12.458, 6.361], [12.696, 5.704, 11.249], [2.114, 4.163, 11.646], [5.623, 7.044, 12.588], [12.949, 11.476, 11.118], [4.533, 11.34, 7.787], [4.412, 5.16, 10.191], [7.352, 9.607, 12.643], [7.247, 3.455, 1.734], [7.669, 0.836, 6.922], [4.466, 6.356, 1.392], [10.139, 7.643, 5.527], [4.484, 1.914, 7.729], [3.14, 6.265, 12.113], [2.031, 3.404, 9.624], [8.57, 3.052, 11.74], [4.807, 0.672, 0.448]], "Si": [[7.855, 2.254, 2.38], [0.001, 11.6, 0.942], [9.512, 11.996, 0.761], [11.575, 6.159, 2.731], [6.412, 6.06, 3.922], [3.092, 0.181, 5.625], [4.028, 5.457, 8.785], [2.173, 1.161, 2.27], [10.26, 4.518, 1.675], [0.861, 10.787, 2.969], [9.121, 7.374, 8.809], [1.297, 2.947, 11.879], [11.711, 4.842, 12.946], [7.36, 7.142, 2.052], [5.359, 7.428, 0.86], [4.439, 10.148, 11.763], [9.837, 10.91, 11.704], [2.875, 9.025, 10.479], [2.111, 7.291, 11.771], [9.887, 2.851, 3.327], [12.192, 3.167, 11.284], [12.261, 9.347, 0.426], [2.533, 7.658, 4.074], [11.526, 4.059, 9.132], [8.558, 5.717, 0.621], [4.728, 7.463, 4.954], [4.725, 11.649, 6.348], [11.534, 12.278, 10.813], [10.76, 10.48, 7.378], [8.04, 11.336, 10.211], [12.541, 6.797, 6.734], [2.284, 9.052, 2.166], [11.785, 12.282, 8.461], [7.718, 12.495, 4.29], [12.374, 8.533, 10.03], [6.875, 10.395, 3.668], [9.264, 11.26, 2.982], [0.888, 11.657, 8.453], [2.462, 0.101, 9.225], [0.271, 5.276, 8.341], [5.322, 11.089, 2.075], [10.828, 0.597, 6.855], [1.39, 10.416, 6.51], [4.224, 9.457, 0.88], [2.25, 3.928, 8.245], [8.581, 12.882, 6.49], [0.331, 2.521, 2.888], [11.161, 8.28, 8.056], [8.529, 10.944, 7.9], [11.793, 5.412, 4.965], [5.927, 13.132, 1.156], [8.825, 1.583, 11.779], [9.769, 5.454, 9.943], [11.1, 8.43, 2.309], [1.936, 12.866, 0.315], [5.657, 9.564, 5.493], [0.721, 8.353, 5.549], [11.558, 1.19, 3.077], [9.901, 4.074, 5.378], [11.958, 12.917, 4.94], [1.117, 12.119, 4.933], [7.698, 4.953, 5.611], [3.977, 1.472, 3.858], [0.427, 6.535, 10.349], [7.391, 0.449, 10.337], [6.212, 0.915, 3.289], [10.817, 10.742, 4.953], [12.429, 9.372, 3.975], [8.069, 0.675, 0.626], [10.348, 2.845, 7.415], [7.616, 9.143, 6.715], [0.964, 7.931, 0.566], [9.287, 8.811, 5.148], [2.369, 0.925, 11.447], [0.84, 10.212, 10.239], [7.215, 7.776, 10.148], [0.376, 3.77, 4.878], [6.706, 9.741, 11.295], [3.45, 7.771, 8.558], [3.012, 1.678, 7.542], [11.457, 0.098, 0.982], [0.202, 5.85, 1.216], [11.161, 1.162, 11.969], [10.869, 8.753, 11.799], [10.131, 6.465, 12.119], [8.752, 8.851, 2.91]]}}, "structure_relaxed_by_dft": {"cubic_cell_side_angstrom": 13.139, "positions_angstrom": {"H": [[1.061, 2.791, 0.232], [13.039, 3.458, 1.806], [6.251, 7.539, 9.229], [6.893, 3.763, 5.877], [7.511, 4.928, 13.041], [2.416, 7.72, 7.568], [4.214, 11.567, 11.605], [1.693, 4.41, 5.124], [8.16, 7.73, 7.535], [2.181, 6.281, 3.625], [7.668, 5.794, 6.848], [0.149, 2.802, 5.992], [8.987, 2.668, 8.058], [3.903, 2.894, 4.277], [4.697, 8.401, 7.779], [4.236, 11.555, 3.014], [2.873, 10.197, 6.574], [5.943, 0.515, 10.913], [7.325, 6.656, 11.163], [8.596, 4.568, 10.086], [5.255, 5.004, 7.787], [1.584, 0.029, 3.121], [3.048, 11.87, 0.527], [4.549, 6.77, 6.197], [3.773, 12.437, 9.373], [5.597, 4.943, 3.33], [7.215, 1.04, 8.948], [1.416, 5.093, 1.586], [3.761, 1.281, 11.642], [5.966, 12.499, 6.385], [12.731, 5.633, 11.247], [2.041, 4.096, 11.674], [5.596, 7.031, 12.571], [12.815, 12.096, 11.338], [4.521, 11.267, 7.782], [4.532, 5.035, 10.068], [7.377, 9.708, 12.697], [7.242, 3.488, 1.754], [7.682, 0.806, 6.944], [4.467, 6.341, 1.42], [10.083, 7.555, 5.502], [4.467, 1.871, 7.749], [3.108, 6.156, 12.168], [2.085, 3.356, 9.654], [8.33, 3.132, 11.767], [4.721, 0.716, 0.492]], "Si": [[7.832, 2.269, 2.391], [13.086, 11.634, 0.935], [9.428, 12.002, 0.699], [11.573, 6.175, 2.731], [6.407, 6.07, 3.896], [3.06, 0.155, 5.628], [4.104, 5.341, 8.671], [2.15, 1.121, 2.26], [10.252, 4.521, 1.679], [0.831, 10.802, 2.968], [9.187, 7.43, 8.834], [1.216, 2.878, 11.893], [11.71, 4.873, 12.963], [7.363, 7.154, 2.04], [5.351, 7.406, 0.854], [4.423, 10.093, 11.727], [9.839, 10.957, 11.66], [2.965, 8.9, 10.367], [2.167, 7.232, 11.739], [9.874, 2.853, 3.335], [12.131, 3.197, 11.292], [12.272, 9.385, 0.39], [2.535, 7.672, 4.045], [11.531, 4.07, 9.114], [8.553, 5.725, 0.615], [4.746, 7.501, 4.91], [4.729, 11.654, 6.36], [11.452, 12.456, 10.81], [10.822, 10.491, 7.418], [8.016, 11.364, 10.194], [12.58, 6.782, 6.735], [2.267, 9.079, 2.144], [11.844, 12.298, 8.495], [7.772, 12.542, 4.274], [12.466, 8.569, 10.071], [6.9, 10.475, 3.615], [9.314, 11.314, 2.952], [0.917, 11.506, 8.625], [2.474, 0.023, 9.232], [0.304, 5.256, 8.35], [5.294, 11.093, 2.037], [10.875, 0.597, 6.865], [1.384, 10.401, 6.583], [4.217, 9.44, 0.858], [2.26, 3.865, 8.258], [8.615, 12.868, 6.499], [0.326, 2.513, 2.872], [11.247, 8.288, 8.088], [8.556, 10.916, 7.898], [11.794, 5.414, 4.965], [5.853, 0.011, 1.155], [8.661, 1.68, 11.779], [9.78, 5.465, 9.933], [11.104, 8.451, 2.292], [1.919, 12.819, 0.288], [5.681, 9.612, 5.445], [0.74, 8.354, 5.547], [11.537, 1.197, 3.067], [9.899, 4.078, 5.38], [11.945, 12.918, 4.931], [1.088, 12.081, 4.967], [7.706, 4.99, 5.594], [3.943, 1.457, 3.859], [0.425, 6.512, 10.363], [7.31, 0.466, 10.315], [6.189, 0.915, 3.295], [10.849, 10.74, 5.025], [12.419, 9.373, 3.991], [7.988, 0.692, 0.613], [10.331, 2.844, 7.417], [7.644, 9.154, 6.649], [0.983, 7.964, 0.502], [9.301, 8.771, 5.113], [2.328, 0.887, 11.425], [0.995, 10.165, 10.538], [7.321, 7.819, 10.235], [0.372, 3.763, 4.864], [6.72, 9.778, 11.342], [3.605, 7.666, 8.477], [2.995, 1.618, 7.562], [11.371, 0.133, 0.964], [0.216, 5.898, 1.212], [10.975, 1.281, 11.984], [10.87, 8.789, 11.769], [10.139, 6.497, 12.123], [8.759, 8.864, 2.876]]}}, "run_times": ["melt and quenches on learned NEPs in LAMMPS, and an anneal on PET-MAD-S 1.6, 6 runs (131 to 132 atoms): 7,900 to 14,674 s each on 4 vCPUs (AMD EPYC).", "r²SCAN+rVV10 relaxation in VASP, 5 runs (131 to 132 atoms): 309 to 1,299 s each on 16 vCPUs (AMD EPYC).", "r²SCAN response to a field in VASP, with no result, 2 runs: 56 to 84 s each on 16 vCPUs (AMD EPYC).", "r²SCAN+rVV10 elastic constants in VASP, 5 runs (131 to 132 atoms): 630 to 1,256 s each on 16 vCPUs (AMD EPYC, Intel Xeon).", "HSE06 levels in VASP, 4 runs (131 to 132 atoms): 69 to 511 s each on 16 vCPUs (AMD EPYC).", "r²SCAN optical spectrum in VASP, 4 runs (131 to 132 atoms): 286 to 590 s each on 16 vCPUs (AMD EPYC).", "r²SCAN response to a field in VASP, 2 runs (131 to 132 atoms): 1,019 to 1,522 s each on 16 vCPUs (AMD EPYC).", "r²SCAN+rVV10 force constants in VASP, 2 runs (131 to 132 atoms): 576 to 624 s each on 16 vCPUs (AMD EPYC).", "r²SCAN response to a field in VASP (again, by damped steps, as the Born charges had missed their sum rule) (132 atoms): 4,762 s on 16 vCPUs (AMD EPYC)."]}